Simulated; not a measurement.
{"formula": "Pd6SnSb", "space_group": "P4/mmm", "property": "plasma frequency and Fermi velocity", "method": {"name": "r²SCAN", "program": "The DFT code and BoltzTraP2 26.3.1", "known_error": "In our tests on 28 metals, its plasma frequencies missed the measured ones by 13% in the median and were mostly too high, most of all in the magnets Fe and FeSn, at 1.7 and 2.6 times the measured."}, "notes": ["BoltzTraP2 interpolated the bands from 385 irreducible k-points. The sums over the Fermi surface are at 300 K, without spin–orbit coupling. The plasma frequency is Drude's, unscreened. All electrons are taken to have one mean free path λ, which isn't calculated. Correlations that make electrons heavier are left out."], "structure": {"cell": {"a": 5.677, "c": 4.002}, "sites": [["Pd", "2e", 0, 0.5, 0.5], ["Pd", "4j", 0.2488, 0.2488, 0], ["Sn", "1b", 0, 0, 0.5], ["Sb", "1d", 0.5, 0.5, 0.5]], "relaxed_in": "r²SCAN", "starting_structure": "a calculated one from the Alexandria database"}, "values": {"plasma_frequency_eV": 3.77, "rms_fermi_velocity_1e5_m_per_s": 4.36, "resistivity_times_mean_free_path_1e-16_ohm_m2": 16.8, "lowest_plasma_frequency_eV": 3.25, "highest_plasma_frequency_eV": 4.0, "resistivity_times_mean_free_path_along_best_axis_1e-16_ohm_m2": 14.5, "resistivity_times_mean_free_path_along_worst_axis_1e-16_ohm_m2": 24.6}, "ground_state": {"method": "r²SCAN", "program": "dft", "energy_above_hull_meV_per_atom": 31, "magnetic_order": "none"}, "notes_on_the_results": {"notes": ["The plasma frequency is 4.00 eV in the ab plane and 3.25 along c, with a root mean square of 3.77. On their own k-mesh, these sums have 0.46 states per eV and atom at the Fermi level.", "The resistivity times λ is 14.5 × 10⁻¹⁶ Ω m² in the ab plane and 24.6 along c, with a harmonic mean of 16.8."]}, "run_times": {"this_property": ["r²SCAN single point with band energies, 2 runs (8 atoms, 350 k-points): 15 s (bands at 69 k-points) and 23 s (bands at 164 k-points) on 4 vCPUs (AMD EPYC).", "r²SCAN single point with band energies, 3 runs (8 atoms, 350 k-points): from 9 s (bands at 385 k-points) to 15 s (bands at 320 k-points) on 16 vCPUs (AMD EPYC), summing to 38 s.", "BoltzTraP2, band interpolation and Boltzmann transport, 3 runs (8 atoms, 4 bands): from 4 s (69 irreducible k-points) to 5 s (385 irreducible k-points) on 4 vCPUs (Intel Xeon), summing to 13 s.", "Together these used 14 vCPU-minutes."]}}